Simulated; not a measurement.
{"formula": "La6Pd2Al", "space_group": "Immm", "property": "electric field gradients and quadrupole couplings", "method": {"name": "r²SCAN", "program": "our DFT code", "known_error": "In our tests on 74 crystals, 83 quadrupole couplings of various elements lay typically 10% from the measured ones, and within 25% four times in five, though small ones can be far off."}, "notes": ["The gradients are for atoms at rest. Vzz is the tensor's principal value of largest size. A coupling is the size of eQVzz/h, for the isotope's tabulated quadrupole moment Q (Stone, IAEA, INDC(NDS)-0833, 2021). A site's number counts its element's sites in the structure's order."], "caution": "Some of these results are doubtful; see the notes after them.", "structure": {"cell": {"a": 9.733, "b": 10.505, "c": 10.802}, "sites": [["La", "8l", 0, 0.314, 0.2434], ["La", "8m", 0.1923, 0, 0.1617], ["La", "8n", 0.2873, 0.3292, 0], ["Pd", "4g", 0, 0.2088, 0], ["Pd", "4i", 0, 0, 0.3634], ["Al", "2b", 0, 0.5, 0.5], ["Al", "2d", 0.5, 0, 0.5]], "relaxed_in": "r²SCAN", "starting_structure": "a calculated one from the Alexandria database"}, "values": {"sites": {"La1": {"Vzz_1e21_V_per_m2": 9.61, "asymmetry": 0.5, "isotope": "139La", "quadrupole_coupling_size_MHz": 47.9, "highest_NQR_line_MHz": 10.0}, "La2": {"Vzz_1e21_V_per_m2": 5.89, "asymmetry": 0.1, "isotope": "139La", "quadrupole_coupling_size_MHz": 29.3, "highest_NQR_line_MHz": 6.28}, "La3": {"Vzz_1e21_V_per_m2": -9.7, "asymmetry": 0.05, "isotope": "139La", "quadrupole_coupling_size_MHz": 48.3, "highest_NQR_line_MHz": 10.3}, "Pd1": {"Vzz_1e21_V_per_m2": 16.0, "asymmetry": 0.82, "isotope": "105Pd", "quadrupole_coupling_size_MHz": 255, "highest_NQR_line_MHz": 69.6}, "Pd2": {"Vzz_1e21_V_per_m2": -13.0, "asymmetry": 0.4, "isotope": "105Pd", "quadrupole_coupling_size_MHz": 207, "highest_NQR_line_MHz": 60.2}, "Al1": {"Vzz_1e21_V_per_m2": 1.35, "asymmetry": 0.9, "Vzz_axis": "along b", "isotope": "27Al", "quadrupole_coupling_size_MHz": 4.78, "highest_NQR_line_MHz": 1.29}, "Al2": {"Vzz_1e21_V_per_m2": 0.43, "asymmetry": 0.83, "Vzz_axis": "along c", "isotope": "27Al", "quadrupole_coupling_size_MHz": 1.53, "highest_NQR_line_MHz": 0.416}}}, "ground_state": {"method": "r²SCAN", "program": "our DFT code", "energy_above_hull_meV_per_atom": 32, "magnetic_order": "none"}, "notes_on_the_results": {"notes": ["By Löwdin's projections, Al1's p orbital along the axis of Vzz holds 0.80 electrons, and the two across it 0.81 each on average; Al2's p orbital along the axis of Vzz holds 0.75 electrons, and the two across it 0.76 each on average. These counts move charge from anions to cations, so they compare only between sites with like neighbours, and to about 0.03 electron. In our tests an imbalance of under 0.2 electron followed the gradient poorly.", "The gradient at Pd1 and Pd2 is what is left of large parts that cancel. In our repeats of gradients over 0.3 × 10²¹ V/m² that passed our other checks, our DFT code's and VASP's sizes differed by over a quarter at 3 of 36 sites of Pd and 12 of 55 of Pt.", "At La1, La2, La3, Pd1 and Pd2, a coarser mesh of k-points may change the gradient by up to a quarter, or by 0.04 × 10²¹ V/m² where it is small.", "Where the asymmetry is near 1, Vzz's sign and axis say little."]}, "run_times": {"this_property": ["Our DFT code, r²SCAN single point with electric field gradients, 2 runs (18 atoms): 27 s (7×7×7 k-mesh) and 33 s (192 k-points) on 16 vCPUs.", "Our DFT code, r²SCAN single point (18 atoms, 192 k-points): 30 s on 16 vCPUs (AMD EPYC).", "Together these used 24 vCPU-minutes."]}}